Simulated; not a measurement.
{"formula": "HfTiO4", "space_group": "P2/c", "property": "surface energy and band edges", "of": {"face": "(1 0 -1)", "termination": "O, with HfTiO2 at 0.38 Å beneath it as cut"}, "method": {"name": "r²SCAN on a slab, with HSE06 for the band edges that are marked so", "program": "dft", "known_error": "In our tests on ten faces, ionisation energies were on average 0.4 eV off in HSE06 and 0.8 in r²SCAN, and up to 1.1 and 1.7 too low (MgO), and seven faces' affinities 0.3 and 0.4 eV off on average, and up to 0.9 and 1.2; the surface energy is untested."}, "notes": ["The band edges are the crystal's own, and leave out the face's states in the gap.", "The cut breaks 11.8 Hf–O (2.15 to 2.20 Å) and 5.9 Ti–O (1.94 Å) bonds per nm², for the two new faces together.", "The slab is bare and stoichiometric. A learned potential (PET-OMat) chose its cut and starting positions, from which r²SCAN relaxed it, with its middle held. A reconstruction may have been missed.", "The values leave out spin–orbit coupling.", "The remaining notes are on the crystal's structure and ground state.", "In a wide-gap oxide of Ti, V, Nb, Ta, Mo or W, the gap in r²SCAN is typically 0 to 15% below the measured edge of absorption, by our tests."], "values": {"surface_energy_J_per_m2": 1.61, "ionisation_energy_eV": 6.75, "electron_affinity_eV": 3.21, "ionisation_energy_hse06_eV": 7.47, "electron_affinity_hse06_eV": 2.64, "gap_at_face_eV": 3.27, "filled_surface_states_above_valence_top_eV": 0.27, "tensile_surface_stress_averaged_over_directions_N_per_m": 0.8, "outer_atoms_move_out_from_slab_middle_A": {"O": 0.21}}, "structure": {"cell": {"a": 4.884, "b": 5.163, "c": 5.021, "beta": 97}, "sites": [["Hf", "2e", 0, 0.2369, 0.25], ["Ti", "2f", 0.5, 0.6971, 0.25], ["O", "4g", 0.2377, 0.0764, 0.5902], ["O", "4g", 0.2544, 0.4355, 0.9944]], "relaxed_in": "r²SCAN", "starting_structure": "a calculated one from the Alexandria database", "slab": {"atoms": 72, "thickness_A": 22.2, "surface_cell": {"a": 5.16, "b": 6.56, "gamma": 90.0}}}, "ground_state": {"method": "r²SCAN", "program": "dft", "energy_above_hull_meV_per_atom": 17, "magnetic_order": "none"}, "run_times": {"this_property": ["The learned potential PET-OMat, first guess at the structure, which DFT may not use (12 atoms): 12 s on 4 vCPUs (AMD EPYC).", "The learned potential PET-OMat, screening and relaxations of candidate slabs, 4 runs (at most 128 atoms): from 43 s (1 face) to 6.0 min (12 faces) on 16 vCPUs, summing to 10 min.", "r²SCAN relaxation in a fixed cell, 7 runs (cell with vacuum): from 12 s (24 atoms, 16 k-points, 8 steps) to 43 s (72 atoms, 12 k-points, 7 steps) on 16 vCPUs (AMD EPYC), summing to 3.1 min.", "r²SCAN single point, 7 runs: from 8 s (12 atoms, 100 k-points) to 21 s (24 atoms, 20 k-points, cell with vacuum) on 4 vCPUs (AMD EPYC), summing to 98 s.", "r²SCAN single point, 6 runs (cell with vacuum): from 13 s (48 atoms, 6 k-points) to 43 s (72 atoms, 16 k-points) on 16 vCPUs (AMD EPYC), summing to 2.0 min.", "r²SCAN single point with band energies, 3 runs (cell with vacuum): from 31 s (36 atoms, 20 k-points, bands at 38 k-points) to 73 s (72 atoms, 16 k-points, bands at 29 k-points) on 16 vCPUs (AMD EPYC), summing to 2.3 min.", "r²SCAN single point with band energies, 2 runs (12 atoms, bands at 1 k-point): 7 s (40 k-points) and 8 s (60 k-points) on 4 vCPUs (AMD EPYC).", "HSE06 single point with band energies (12 atoms, 40 k-points, bands at 5 k-points): 14 s on 16 vCPUs (AMD EPYC).", "HSE06 single point, 3 runs (cell with vacuum): from 92 s (24 atoms, 9 k-points) to 7.6 min (48 atoms, 6 k-points) on 16 vCPUs (AMD EPYC), summing to 11 min.", "Together these used 7.9 vCPU-hours.", "These runs were for 4 cuts of its faces together."]}}